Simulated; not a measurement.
{"formula": "La2YMgFe", "space_group": "P4/mmm", "property": "altermagnetism and spin splitting", "method": {"name": "r²SCAN", "program": "dft", "known_error": "Its classing of a given order agreed with a second analysis for all 137 antiferromagnets in our tests, so it is as sure as the calculated order and structure."}, "notes": ["The remaining notes are on the crystal's structure and ground state.", "r²SCAN puts the magnetic metals Cr, Fe and Co too low in energy beside many of their compounds, so one that has been made can seem unstable, most of all where that element is among its competing phases."], "caution": "The crystal's structure or ground state is in some doubt; see the notes after the results.", "values": {"is_altermagnet": false, "largest_spin_moment_within_a_sphere_μB": 0.24}, "structure": {"cell": {"a": 5.171, "c": 5.542}, "sites": [["La", "2e", 0, 0.5, 0.5], ["Y", "1a", 0, 0, 0], ["Mg", "1c", 0.5, 0.5, 0], ["Fe", "1b", 0, 0, 0.5]], "relaxed_in": "r²SCAN", "starting_structure": "a calculated one from the Alexandria database"}, "ground_state": {"method": "r²SCAN", "program": "dft", "energy_above_hull_meV_per_atom": 195, "magnetic_order": "antiferromagnetic", "kind_of_order_is_decided_in_this_method": false}, "notes_on_the_results": {"notes": ["In the calculated order, spins are parallel out to 5.17 Å, and opposed in all of the Fe–Fe pairs at 5.54 Å and in none at 7.31 Å. The real crystal's pattern can be another.", "It isn't an altermagnet, since a translation takes one spin's atoms to the other's, which makes the two spins' bands the same at every k-point. None of the orders that were searched is one.", "The remaining notes are on the crystal's structure and ground state.", "The magnetic order is undecided, since the lowest states are too close to rank with confidence. DFT often gives a metal weak moments that the real one lacks, so this one's may not be real."]}}